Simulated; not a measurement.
{"formula": "La2IrIn", "space_group": "Cmcm", "property": "Mössbauer parameters", "of": {"nucleus": "193Ir"}, "method": {"name": "r²SCAN", "program": "dft", "known_error": "These runs use's own PAW data, which differ from the ground state's."}, "notes": ["Spin–orbit coupling is left out, which can move the gradients at and beside Ir and In. In our tests it moved some heavy elements' by next to nothing, and Bi's in Bi₂Se₃ by over half."], "structure": {"cell": {"a": 4.112, "b": 15.382, "c": 7.357}, "sites": [["La", "8f", 0, 0.1443, -0.0015], ["Ir", "4c", 0, 0.6867, 0.25], ["In", "4c", 0, 0.5021, 0.25]], "relaxed_in": "r²SCAN", "starting_structure": "a calculated one from the Alexandria database"}, "values": {"sites": {"Ir": {"isomer_shift_mm_per_s": 3.04, "quadrupole_splitting_mm_per_s": -7.67, "Vzz_1e21_V_per_m2": -49.6, "asymmetry": 0.13, "Vzz_axis": "along b (towards a neighbouring In)"}}}, "ground_state": {"method": "r²SCAN", "program": "dft", "energy_above_hull_meV_per_atom": 3, "magnetic_order": "none"}, "notes_on_the_results": {"notes": ["The parameters are for atoms at rest. Velocities are for the γ ray of 73 keV. The splitting has the sign of eQVzz, for the ground level's tabulated quadrupole moment Q of +751 mb (Stone, IAEA, INDC(NDS)-0833, 2021).", "By Löwdin's projections in the DFT code, Ir's d orbitals hold 8.11 electrons, and dxy + dx²−y² − (dxz + dyz)/2 − dz² is 0.00, with z along the axis of Vzz. These counts move charge from anions to cations, so they compare only between sites with like neighbours, and to about 0.03 electron. A positive imbalance makes Vzz more positive, but uneven p orbitals, which aren't counted, often outweigh it.", "The isomer shift is against Ir metal, from the density at the nucleus by a straight line that is fitted to the measured shifts of 7 sites. So few sites make the known error itself unsure, and five of them are complex ions, which we calculated in salts of our own choice."]}, "run_times": {"this_property": ["r²SCAN single point with electric field gradients (8 atoms, 1,764 k-points): 3.3 min on 4 vCPUs (Intel Xeon).", "r²SCAN single point with electric field gradients on a coarser k-mesh as a check (8 atoms, 1,125 k-points): 90 s on 4 vCPUs (Intel Xeon).", "r²SCAN single point (8 atoms, 384 k-points): 35 s on 4 vCPUs (AMD EPYC).", "Together these used 22 vCPU-minutes."]}}